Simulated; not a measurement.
{"formula": "CsK2PdO2", "space_group": "Pnnm", "property": "Bader charges", "method": {"name": "r²SCAN+rVV10, with Bader's analysis of the density", "program": "our DFT code", "known_error": "In our tests on over 100 crystals, our DFT code's and VASP's mean charges of an element differed by 0.01 e in the median, and by about 0.3 e at most, in perchlorates, where our DFT code's match a calculation with all the electrons."}, "notes": ["A Bader charge is not an oxidation state: in a salt it's usually smaller, and in an alloy it also counts how the atoms share the space.", "Our own script averages the atoms' charges, and gives any maximum of the density on a bond between two like atoms of a non-metal or metalloid to those atoms.", "The remaining notes are on the crystal's structure and ground state.", "Without a U, the gap in r²SCAN+rVV10 of a compound with moments on an open d shell can be several times too narrow.", "r²SCAN+rVV10 can choose the wrong magnetic order, or give one to a crystal that really has none."], "caution": "The crystal's structure or ground state is in some doubt; see the notes after the results.", "values": {"mean_charges_e": {"Cs": 0.78, "K": 0.79, "Pd": 0.05, "O": -1.2}, "mean_basin_volumes_Å3": {"Cs": 35.5, "K": 20.2, "Pd": 31.1, "O": 17.5}}, "structure": {"cell": {"a": 6.012, "b": 10.282, "c": 4.599}, "sites": [["Cs", "2a", 0, 0, 0], ["K", "4g", 0.4197, 0.2279, 0], ["Pd", "2c", 0, 0.5, 0], ["O", "4g", 0.2267, 0.6343, 0]], "relaxed_in": "r²SCAN+rVV10", "starting_structure": "a calculated one from the Alexandria database"}, "ground_state": {"method": "r²SCAN+rVV10", "program": "our DFT code", "energy_above_hull_meV_per_atom": 60, "magnetic_order": "antiferromagnetic", "kind_of_order_is_decided_in_this_method": false}, "notes_on_the_results": {"notes": ["The remaining notes are on the crystal's structure and ground state.", "The magnetic order is undecided, since the lowest states are too close to rank with confidence.", "The gap depends on the order: in r²SCAN+rVV10 and on the same k-points, another state, with a net moment of 1.0 μB per formula unit, has a gap that is 0.07 eV narrower."]}, "run_times": {"this_property": ["Our DFT code, r²SCAN+rVV10 single point with Bader charges (24 atoms, 72 k-points, spin-polarised): 55 s on 16 vCPUs (Intel Xeon)."]}}